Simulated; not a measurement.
{"formula": "Mg8Zr", "space_group": "I4/mmm", "property": "plasma frequency and Fermi velocity", "method": {"name": "r²SCAN", "program": "The DFT code and BoltzTraP2 26.3.1", "known_error": "In our tests on 28 metals, its plasma frequencies missed the measured ones by 13% in the median and were mostly too high, most of all in the magnets Fe and FeSn, at 1.7 and 2.6 times the measured."}, "notes": ["BoltzTraP2 interpolated the bands from 262 irreducible k-points. The sums over the Fermi surface are at 300 K, without spin–orbit coupling. The plasma frequency is Drude's, unscreened. All electrons are taken to have one mean free path λ, which isn't calculated. Correlations that make electrons heavier are left out."], "values": {"plasma_frequency_eV": 3.63, "rms_fermi_velocity_1e5_m_per_s": 4.29, "resistivity_times_mean_free_path_1e-16_ohm_m2": 19.1, "lowest_plasma_frequency_eV": 3.04, "highest_plasma_frequency_eV": 4.59, "resistivity_times_mean_free_path_along_best_axis_1e-16_ohm_m2": 14.8, "resistivity_times_mean_free_path_along_worst_axis_1e-16_ohm_m2": 22.4}, "structure": {"cell": {"a": 10.61, "c": 3.56}, "sites": [["Mg", "8h", 0.3331, 0.3331, 0], ["Mg", "8i", 0.3282, 0, 0], ["Zr", "2a", 0, 0, 0]], "relaxed_in": "r²SCAN", "starting_structure": "a calculated one from the Alexandria database"}, "ground_state": {"method": "r²SCAN", "program": "dft", "energy_above_hull_meV_per_atom": 48, "magnetic_order": "none"}, "notes_on_the_results": {"notes": ["The plasma frequency is 3.04 eV in the ab plane and 4.59 along c, with a root mean square of 3.63. On their own k-mesh, these sums have 0.61 states per eV and atom at the Fermi level.", "The resistivity times λ is 22.4 × 10⁻¹⁶ Ω m² in the ab plane and 14.8 along c, with a harmonic mean of 19.1."]}, "run_times": {"this_property": ["r²SCAN single point with band energies (9 atoms, 375 k-points, bands at 48 k-points): 13 s on 4 vCPUs (AMD EPYC).", "r²SCAN single point with band energies, 4 runs (9 atoms, 375 k-points): from 7 s (bands at 262 k-points) to 15 s (bands at 320 k-points) on 16 vCPUs, summing to 42 s.", "BoltzTraP2, band interpolation and Boltzmann transport, 3 runs (9 atoms): from 4 s (5 bands, 48 irreducible k-points) to 6 s (6 bands, 262 irreducible k-points) on 4 vCPUs (AMD EPYC), summing to 15 s.", "Together these used 13 vCPU-minutes."]}}